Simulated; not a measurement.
{"title": "First ligand exchange, on θ-TaN(0001), with a full layer of NH in the places of the next N: Hf(NMe₂)₄ binds at N–H and loses NMe₂ as HNMe₂", "sort": "first ligand exchange", "process": "Steps of this sort occur in a precursor's half-cycle of atomic layer deposition. These molecules and this surface are one of many combinations that were calculated for comparison, and need not be a working process.", "equation": "N–H* + Hf(NMe₂)₄ → N–Hf(NMe₂)₃* + HNMe₂", "notation": "A star marks what is bound to the surface. NMe₂ is dimethylamido.", "surface": "θ-TaN(0001), with a full layer of NH in the places of the next N", "molecules": ["Hf(NMe₂)₄, tetrakis(dimethylamido)hafnium (TDMAH)", "HNMe₂, dimethylamine"], "series": [{"series": "on several surfaces: Hf(NMe₂)₄ binds at X–H and loses NMe₂ as HNMe₂", "what_changes": "the surface", "here": "θ-TaN(0001), with a full layer of NH in the places of the next N"}, {"series": "on θ-TaN(0001), with a full layer of NH in the places of the next N: M(NMe₂)₄ binds at N–H and loses NMe₂ as HNMe₂", "what_changes": "the central atom M", "here": "Hf"}, {"series": "on θ-TaN(0001), with a full layer of NH in the places of the next N: HfL₄ binds at N–H and loses L as HL", "what_changes": "the ligand L", "here": "NMe₂"}], "method": {"slab": "The slab was cut from the bulk crystal, with 7 atomic layers, and Ta outermost on both sides. The lowest 3 are held at the bulk's places. The cell has r²SCAN+rVV10's own lattice constants. θ-TaN has the structure of WC, and isn't the usual hexagonal phase, ε. Barrier films are mostly cubic or amorphous. The full, ordered layer is an idealised ending. For this record DFT relaxed all but the 36 held atoms of the slab's 108 (Ta₄₈N₄₈H₁₂), in a periodic cell of 10.15 by 10.15 Å at 120° (0.89 nm²) that is 30 Å high.", "dft": "Plane-wave PAW DFT in our DFT code, with a cutoff of 510 eV (around which the plane waves fade out), a 3×3 mesh of k-points shifted from Γ by 0.5 and 0.5 of a step, Gaussian smearing of 0.2 eV and a dipole correction. Each gas is one molecule in a box, at the same cutoff. Structures were converged on r²SCAN+rVV10's own forces, to 0.03 eV/Å unless a doubt says otherwise, by our optimiser, in which a learned potential only chooses the next point. Each energy is then a single point with a search for lower electronic states, magnetic ones included. The values in rev-vdW-DF2 and RPBE are such single points on r²SCAN+rVV10's structures, and not those methods' own minima or saddles. RPBE has no dispersion term, so can put a state that dispersion binds, as it does a large adsorbed molecule, far too high.", "search": "Paths were searched with the potential PET-MAD (PET-MAD-S 1.6, learned from r²SCAN without spin), with D3(BJ) added. From 8 choices of reacting atoms it relaxed 224 poses with the bonds half made, tried to climb from 32 of them to saddles, and drove the bonds from 20 other starts, and found 41 paths, repeats included. The choices were of these sorts: at an NH bonded to three Ta, with that group's own hydrogen; at an NH bonded to three Ta, with the proton of a neighbour, an NH bonded to three Ta; at an NH bonded to three Ta, with that group's own hydrogen, from a start that also touches an NH bonded to three Ta. A second learned potential made 192 further searches for saddles and relaxed 200 poses of the adsorbed gas. The path that is given began as the second potential's proposal. 5 of the lowest paths were then tried in DFT. The record gives one that runs downhill from the gas if there is one, and otherwise the lowest, preferring those without side reactions. Each saddle has a negative curvature in DFT, and was followed down on both sides. A lower path, or another reaction altogether, may exist. Any barrier between the gas and the path's start wasn't searched for in DFT.", "zero_point_terms": "They are harmonic, from the vibrations of 16 atoms at and around the reacting bonds, with all the others held. Each is for r²SCAN+rVV10's own states, and needn't suit a method whose value is between others. None is given for a value whose free molecule isn't wholly among those atoms.", "warnings": "The optimiser's points go through the program's interface for dynamics, which can warn of a trajectory's energy whenever the search jumps to an unrelated structure. A real change of electronic state at a given structure shows against its single point, and is then listed as a doubt."}, "known_errors": ["This sort of step missed our check against measurements. Against 4 measured apparent activation energies, of silanes with silica's OH and of water with Al–CH₃, with zero-point terms added, r²SCAN+rVV10 was off by 0.27 eV on average (31% of their mean size), and too low in 2. On the same structures the error was 0.26 eV (30%) in HSE06-D3(BJ), 0.28 eV (33%) in rev-vdW-DF2, 0.48 eV (56%) in RPBE. Of 5 differences over 0.3 eV between those cases, r²SCAN+rVV10 had the right sign in 3, and was off by 0.45 eV (55%) on average. One reference was measured in supercritical CO₂, and one is our slope through two measured rates. No barrier of a metal precursor, or on a nitride, was checked. As a rough test of energies, one molecule's ligand exchanges in r²SCAN+rVV10 released this share of a whole cycle's measured heat, which includes the film's condensation: 72% for Al₂O₃.", "In 97 random steps of this kind, searched with one potential, a second search with twice the tries found a path more than 0.1 eV lower, or one with no barrier, in 16, where barriers averaged 0.9 eV. Three slower ones hadn't ended, and neither search can find a mechanism that wasn't among its routes.", "On our structures, mostly of non-metals, VASP's single points repeated 133 of r²SCAN+rVV10's barriers to 0.008 eV on average (1% of their mean size), and 159 reaction energies to 0.012 eV (1%). A finer k-mesh moved such values by under 0.01 eV on average (under 1%), and by 0.17 eV at most.", "Energies are electronic ones, extrapolated to no smearing, with no zero-point, thermal or entropy terms and no spin–orbit coupling. They hold for this slab and coverage, and the slab's size wasn't varied for this case."], "doubts": ["Some of these results are doubtful; see the notes after them."], "reacting_bonds": {"site_and_mechanism": "at an NH bonded to three Ta, with that group's own hydrogen, from a start that also touches an NH bonded to three Ta", "bonds_to_form": ["H96–N120", "Hf109–N95"], "bonds_to_break": ["N95–H96"], "pairs_that_the_search_drew_together": ["Hf109–N91"], "bonds_free_to_break_or_stay": ["Hf109–N120"]}, "outcome": "One saddle was found on the path.", "values": [{"quantity": "barrier", "definition": "The energy of the saddle less that of the adsorbed complex. The path itself starts 0.56 eV above the latter, and no barrier between those two was calculated.", "eV": {"r²SCAN+rVV10": 0.57, "rev-vdW-DF2": 0.77, "RPBE": 2.23}, "agreement": "The slab's 2 methods with dispersion span 0.20 eV, or 35% of r²SCAN+rVV10's value.", "zero_point_term_to_add_eV": {"r²SCAN+rVV10": -0.13}}, {"quantity": "saddle's energy from the gas"}, {"quantity": "reverse barrier", "definition": "The energy of the saddle less that of the path's end.", "eV": {"r²SCAN+rVV10": 0.6, "rev-vdW-DF2": 0.53, "RPBE": 0.34}, "agreement": "The slab's 2 methods with dispersion span 0.07 eV, or 12% of r²SCAN+rVV10's value.", "zero_point_term_to_add_eV": {"r²SCAN+rVV10": -0.15}}, {"quantity": "largest rise", "definition": "Each method's own largest rise from one state to a later one, between the reactants and the products, among the states that it calculated. In r²SCAN+rVV10 it's from the adsorbed complex to the saddle.", "eV": {"r²SCAN+rVV10": 0.57, "rev-vdW-DF2": 0.77, "RPBE": 3.11}, "agreement": "The slab's 2 methods with dispersion span 0.20 eV, or 35% of r²SCAN+rVV10's value.", "zero_point_term_to_add_eV": {"r²SCAN+rVV10": -0.13}}, {"quantity": "adsorption energy", "definition": "The energy of the adsorbed complex less that of the reactants apart. It's negative where the gas binds, before it reacts. Only places near the reacting sites were searched.", "eV": {"r²SCAN+rVV10": -1.03, "rev-vdW-DF2": -0.73, "RPBE": 0.88}, "agreement": "The slab's 2 methods with dispersion agree on the sign, and span 0.30 eV, or 29% of r²SCAN+rVV10's value. RPBE, without dispersion, has the opposite sign to r²SCAN+rVV10."}, {"quantity": "reaction energy", "definition": "The energy of the products apart less that of the reactants apart. It's negative where the step releases energy. The surface after was relaxed from this path's end, and may not be in its lowest form.", "eV": {"r²SCAN+rVV10": -1.29, "rev-vdW-DF2": -0.82, "RPBE": 1.06}, "agreement": "The slab's 2 methods with dispersion agree on the sign, and span 0.47 eV, or 36% of r²SCAN+rVV10's value. RPBE, without dispersion, has the opposite sign to r²SCAN+rVV10."}, {"quantity": "reaction energy to the lowest product found", "definition": "The same equation's energy, to the lowest product of a separate search over sites and conformers, which a learned potential proposed and DFT relaxed. No path to that product was calculated. This case's series take this value. Its route or site, before it relaxed: at an NH bonded to three Ta, with the proton of a neighbour, an NH bonded to three Ta. In it N85 is bonded to Ta74, Ta77, Ta73 and Hf109; H86 is bonded to N107; N107 is bonded to H86, Ta73, Ta76, Ta84 and Hf109; Hf109 is bonded to N129, N120, N138, N85, N107 and N91.", "eV": {"r²SCAN+rVV10": -1.43, "rev-vdW-DF2": -0.96, "RPBE": 0.93}, "agreement": "The slab's 2 methods with dispersion agree on the sign, and span 0.47 eV, or 33% of r²SCAN+rVV10's value. RPBE, without dispersion, has the opposite sign to r²SCAN+rVV10."}, {"quantity": "reaction energy before anything leaves", "definition": "The energy of the path's end less that of the reactants apart.", "eV": {"r²SCAN+rVV10": -1.06, "rev-vdW-DF2": -0.49, "RPBE": 2.77}, "agreement": "The slab's 2 methods with dispersion agree on the sign, and span 0.57 eV, or 54% of r²SCAN+rVV10's value. RPBE, without dispersion, has the opposite sign to r²SCAN+rVV10."}, {"quantity": "desorption energy of what leaves", "definition": "The energy of the products apart less that of the path's end. It includes the surface's relaxation afterwards, and no barrier to it was searched for.", "eV": {"r²SCAN+rVV10": -0.24, "rev-vdW-DF2": -0.33, "RPBE": -1.71}, "agreement": "The slab's 2 methods with dispersion agree on the sign, and span 0.09 eV, or 38% of r²SCAN+rVV10's value. RPBE, without dispersion, has the same sign as r²SCAN+rVV10."}], "rate_constants": {"about": "log₁₀ of rates in s⁻¹ over one saddle at one site, by harmonic transition-state theory. Each takes its method's energies, and r²SCAN+rVV10's quantum vibrations of the atoms that the zero-point terms cover, with those under 50 cm⁻¹ raised to that. The spread is that of the methods with dispersion. It isn't the whole error, since tunnelling, other paths, anharmonic motion and the other atoms' entropy are left out. None is given where a barrier is too low for the theory, or from a molecule that the method binds by under 3kT. They haven't been checked against measurements, and aren't rates of growth or etching.", "tables": [{"of": "From the adsorbed complex over the saddle. The molecule can desorb instead, so this doesn't rank gases by how readily they react.", "rates": [{"celsius": 100, "log10_per_second": {"r²SCAN+rVV10": 6.8, "rev-vdW-DF2": 4.1, "RPBE": null}, "spread_in_decades": 2.7}, {"celsius": 200, "log10_per_second": {"r²SCAN+rVV10": 8.1, "rev-vdW-DF2": 6.0, "RPBE": null}, "spread_in_decades": 2.1}, {"celsius": 300, "log10_per_second": {"r²SCAN+rVV10": 8.9, "rev-vdW-DF2": 7.2, "RPBE": null}, "spread_in_decades": 1.7}, {"celsius": 400, "log10_per_second": {"r²SCAN+rVV10": 9.5, "rev-vdW-DF2": 8.1, "RPBE": null}, "spread_in_decades": 1.4}]}]}, "notes": ["In rev-vdW-DF2 the atoms' moments differ much from r²SCAN+rVV10's in the surface before the step, the saddle, the path's end, the adsorbed complex and the surface after the step.", "In RPBE the atoms' moments differ much from r²SCAN+rVV10's in the surface before the step, the saddle, the path's end, the adsorbed complex and the surface after the step."], "states": {"about": "All of these are r²SCAN+rVV10's, unless a key names another method. An atom's number is its place in the cell, and a bonded neighbour is any atom within about 1.3 times the sum of the covalent radii, which at a saddle can be a mere contact. Energies count from the surface before the step, with any arriving gas far away. An imaginary wavenumber is from DFT's curvature along a direction that the optimiser's model gave, so its size is a lower limit. Stiff vibrations are the harmonic ones above 1300 cm⁻¹, of the atoms around the reacting bonds alone. Atoms' moments are Hirshfeld's. Where a molecule has no bound empty level, its LUMO is a state of its box. The dipole is the whole cell's, and is positive where its positive end is on top.", "in_order": [{"state": "the surface before the step", "is": "a minimum", "lengths_Å": {"N95–H96": 1.01}, "stiff_vibrations_per_cm": [3527, 3528], "bonded_neighbours_Å": {"N91": "H92 1.01, Ta76 2.09, Ta79 2.09, Ta77 2.09", "N95": "H96 1.01, Ta82 2.09, Ta78 2.09, Ta79 2.09", "H96": "N95 1.01"}, "bader_charges_e": {"N91": -1.43, "N95": -1.43, "H96": 0.35}, "moments_muB": {"cell": 0.34, "N91": 0.02, "N95": 0.02, "H96": 0.0}, "work_function_eV": 2.92, "cell's_moment_by_method_muB": {"r²SCAN+rVV10": 0.3, "rev-vdW-DF2": 0.0, "RPBE": 0.0}, "dipole_e_Å": 1.13}, {"state": "the arriving gas", "is": "a molecule of HfC₈H₂₄N₄", "lengths_Å": {"Hf109–N120": 2.03}, "bonded_neighbours_Å": {"Hf109": "N138 2.03, N111 2.03, N120 2.03, N129 2.04", "N120": "C119 1.44, C121 1.45, Hf109 2.03"}, "bader_charges_e": {"Hf109": 2.4, "N120": -1.27}, "homo_lumo_gap_eV": {"r²SCAN+rVV10": 4.44}}, {"state": "the adsorbed complex", "is": "a minimum off the path, the lowest that was found with the gas whole, which may lie at another site", "energy_eV": -1.03, "lengths_Å": {"Hf109–N120": 2.03, "H132–H100": 2.04, "H127–H98": 2.06}, "stiff_vibrations_per_cm": [3500, 3515], "bonded_neighbours_Å": {"H98": "N97 1.01", "H100": "N99 1.01", "Hf109": "N120 2.03, N129 2.03, N111 2.04, N138 2.04", "N120": "C121 1.45, C119 1.45, Hf109 2.03", "H127": "C121 1.10", "H132": "C128 1.10"}, "bader_charges_e": {"H98": 0.35, "H100": 0.35, "Hf109": 2.39, "N120": -1.27, "H127": 0.01, "H132": 0.01, "sum over the atoms from the gas": 0.01}, "moments_muB": {"cell": 0.71, "H98": 0.0, "H100": 0.0, "Hf109": 0.0, "N120": 0.0, "H127": 0.0, "H132": 0.0}, "work_function_eV": 2.91, "dipole_e_Å": 1.15}, {"state": "the path's start", "is": "a minimum", "lengths_Å": {"H96–N120": 1.66, "Hf109–N95": 3.51, "N95–H96": 1.06, "Hf109–N91": 2.75, "Hf109–N120": 2.22}, "other_bonds_since_the_reactants": "Ta75–H90 and N89–Hf109 formed"}, {"state": "the saddle", "is": "a saddle", "energy_eV": -0.46, "lengths_Å": {"H96–N120": 1.38, "Hf109–N95": 3.5, "N95–H96": 1.18, "Hf109–N91": 2.71, "Hf109–N120": 2.3}, "angles_deg": {"N95–H96–N120": 176, "Hf109–N120–H96": 94, "H96–N95–Hf109": 43, "N120–Hf109–N95": 47}, "imaginary_wavenumber_per_cm": 491, "stiff_vibrations_per_cm": [1328, 1342, 3426], "bonded_neighbours_Å": {"N91": "H92 1.02, Ta79 2.12, Ta76 2.13, Ta77 2.15, Hf109 2.71", "N95": "H96 1.18, Ta82 2.02, Ta79 2.06, Ta78 2.08", "H96": "N95 1.18", "Hf109": "N111 2.10, N138 2.10, N129 2.17, N89 2.27, N120 2.30, N91 2.71, C137 2.84", "N120": "C119 1.46, C121 1.46, Hf109 2.30"}, "bader_charges_e": {"N91": -1.52, "N95": -1.49, "H96": 0.48, "Hf109": 2.49, "N120": -1.16}, "moments_muB": {"cell": 0.87, "N91": 0.0, "N95": 0.03, "H96": 0.0, "Hf109": 0.0, "N120": 0.02}, "work_function_eV": 3.7, "dipole_e_Å": 0.76, "other_bonds_since_the_reactants": "Ta75–H90 and N89–Hf109 formed"}, {"state": "the path's end", "is": "a minimum", "energy_eV": -1.06, "lengths_Å": {"H96–N120": 1.02, "Hf109–N95": 2.29, "N95–H96": 2.06, "Hf109–N91": 2.58, "Hf109–N120": 2.67}, "stiff_vibrations_per_cm": [1488, 3361, 3475], "bonded_neighbours_Å": {"N91": "H92 1.02, Ta79 2.11, Ta76 2.12, Ta77 2.16, Hf109 2.58", "N95": "Ta79 2.08, Ta78 2.08, Ta82 2.09, Hf109 2.29", "H96": "N120 1.02", "Hf109": "N138 2.12, N111 2.12, N129 2.23, N95 2.29, N89 2.39, N91 2.58, N120 2.67", "N120": "H96 1.02, C119 1.46, C121 1.46, Hf109 2.67"}, "bader_charges_e": {"N91": -1.52, "N95": -1.58, "H96": 0.41, "Hf109": 2.53, "N120": -1.1}, "moments_muB": {"cell": 0.74, "N91": 0.0, "N95": 0.04, "H96": 0.0, "Hf109": 0.01, "N120": 0.0}, "work_function_eV": 3.71, "dipole_e_Å": 0.75, "other_bonds_since_the_reactants": "N89–Hf109 formed"}, {"state": "the surface after the step", "is": "a minimum", "lengths_Å": {"Hf109–N95": 2.21, "Hf109–N91": 2.37}, "stiff_vibrations_per_cm": [3431], "bonded_neighbours_Å": {"N91": "H92 1.02, Ta79 2.11, Ta76 2.14, Ta77 2.17, Hf109 2.37", "N95": "Ta82 2.04, Ta78 2.08, Ta79 2.09, Hf109 2.21", "Hf109": "N138 2.10, N111 2.10, N129 2.15, N95 2.21, N91 2.37, N89 2.41"}, "bader_charges_e": {"N91": -1.54, "N95": -1.57, "Hf109": 2.5}, "moments_muB": {"cell": 0.72, "N91": 0.0, "N95": 0.02, "Hf109": 0.01}, "work_function_eV": 3.99, "cell's_moment_by_method_muB": {"r²SCAN+rVV10": 0.7, "rev-vdW-DF2": 0.0, "RPBE": 0.0}, "dipole_e_Å": 0.61, "other_bonds_since_the_reactants": "N89–Hf109 formed"}, {"state": "the leaving gas", "is": "a molecule of C₂H₇N", "lengths_Å": {"H96–N120": 1.01}, "stiff_vibrations_per_cm": [1477, 3515], "bonded_neighbours_Å": {"H96": "N120 1.01", "N120": "H96 1.01, C121 1.45, C119 1.45"}, "bader_charges_e": {"H96": 0.34, "N120": -1.03}, "homo_lumo_gap_eV": {"r²SCAN+rVV10": 5.14}}]}, "structures": {"about": "Positions in Å of the reacting groups and the atoms that hold them, with the vacuum along +z. The slab is periodic in its plane, so two bonded atoms may be printed a cell apart. The minima and saddles are r²SCAN+rVV10's.", "the path's start": "Ta76 0.00 2.93 14.69; Ta77 -0.01 5.86 14.65; Ta78 2.53 1.47 14.67; Ta79 2.53 4.37 14.64; Ta82 5.06 2.92 14.64; N89 0.87 1.53 16.10; N91 0.87 4.40 15.95; H92 0.99 4.82 16.87; N95 3.42 2.94 15.84; H96 3.28 3.00 16.89; Hf109 0.74 2.67 18.09; C110 1.60 -0.33 18.90; N111 0.94 0.91 19.21; C112 0.51 0.86 20.59; H113 2.45 -0.54 19.58; H114 0.91 -1.19 19.02; H115 1.98 -0.35 17.88; H116 -0.05 -0.06 20.80; H117 -0.15 1.70 20.84; H118 1.36 0.88 21.29; C119 3.82 2.03 18.94; N120 2.89 3.05 18.51; C121 3.46 4.33 18.88; H122 3.88 1.95 20.04; H123 3.55 1.05 18.55; H124 4.85 2.25 18.59; H125 2.77 5.15 18.67; H126 4.41 4.52 18.35; H127 3.70 4.37 19.96; C128 -2.29 3.48 19.01; N129 -1.38 2.42 18.63; C130 -2.03 1.16 18.94; H131 -1.93 4.45 18.70; H132 -2.46 3.51 20.11; H133 -3.29 3.33 18.56; H134 -1.35 0.32 18.77; H135 -2.35 1.12 20.00; H136 -2.95 1.01 18.35; C137 0.76 4.32 20.41; N138 0.50 4.55 19.00; C139 0.07 5.90 18.82; H140 1.24 3.35 20.58; H141 1.45 5.08 20.82; H142 -0.17 4.35 21.01; H143 -0.81 6.15 19.45; H144 0.85 6.63 19.11; H145 -0.20 6.10 17.79", "the saddle": "Ta76 -0.01 2.93 14.69; Ta77 -0.02 5.86 14.65; Ta78 2.53 1.48 14.67; Ta79 2.53 4.37 14.65; Ta82 5.06 2.92 14.65; N89 0.87 1.53 16.10; N91 0.87 4.40 15.96; H92 0.99 4.84 16.87; N95 3.43 2.95 15.84; H96 3.25 3.03 17.01; Hf109 0.73 2.69 18.06; C110 1.65 -0.28 18.90; N111 0.99 0.96 19.21; C112 0.56 0.90 20.59; H113 2.52 -0.48 19.55; H114 0.97 -1.14 19.04; H115 2.00 -0.30 17.87; H116 0.01 -0.03 20.80; H117 -0.11 1.73 20.84; H118 1.41 0.93 21.29; C119 3.86 2.03 18.87; N120 2.98 3.07 18.36; C121 3.51 4.35 18.82; H122 3.72 1.88 19.95; H123 3.67 1.08 18.38; H124 4.91 2.29 18.71; H125 2.82 5.16 18.59; H126 4.49 4.56 18.36; H127 3.67 4.35 19.90; C128 -2.26 3.49 19.04; N129 -1.34 2.44 18.65; C130 -1.99 1.17 18.95; H131 -1.88 4.47 18.78; H132 -2.47 3.48 20.13; H133 -3.25 3.37 18.55; H134 -1.31 0.34 18.77; H135 -2.32 1.12 20.00; H136 -2.90 1.02 18.34; C137 0.84 4.31 20.38; N138 0.55 4.56 18.99; C139 0.11 5.92 18.83; H140 1.33 3.35 20.53; H141 1.53 5.07 20.79; H142 -0.07 4.33 21.01; H143 -0.74 6.17 19.50; H144 0.91 6.65 19.09; H145 -0.21 6.13 17.81", "the path's end": "Ta76 0.01 2.93 14.63; Ta77 0.00 5.87 14.63; Ta78 2.54 1.47 14.66; Ta79 2.53 4.38 14.67; Ta82 5.02 2.93 14.69; N89 0.86 1.49 15.97; N91 0.85 4.37 15.94; H92 0.47 4.68 16.84; N95 3.34 2.92 15.92; H96 4.61 2.50 17.48; Hf109 1.90 2.79 17.69; C110 1.98 -0.37 18.75; N111 1.83 1.05 18.91; C112 1.48 1.28 20.30; H113 2.77 -0.79 19.40; H114 1.05 -0.90 19.04; H115 2.20 -0.65 17.72; H116 0.71 0.56 20.63; H117 1.09 2.28 20.47; H118 2.35 1.13 20.97; C119 4.87 1.27 19.10; N120 4.43 2.53 18.49; C121 5.20 3.65 19.03; H122 4.49 1.20 20.12; H123 4.49 0.42 18.54; H124 5.97 1.20 19.14; H125 4.80 4.58 18.65; H126 6.27 3.56 18.79; H127 5.12 3.66 20.12; C128 -0.83 4.17 18.92; N129 -0.21 2.96 18.40; C130 -1.05 1.85 18.80; H131 -0.28 5.06 18.63; H132 -0.89 4.17 20.02; H133 -1.87 4.29 18.56; H134 -0.59 0.89 18.53; H135 -1.22 1.83 19.89; H136 -2.05 1.89 18.34; C137 2.52 4.35 20.24; N138 2.26 4.54 18.83; C139 2.00 5.94 18.63; H140 2.91 3.36 20.46; H141 3.26 5.08 20.60; H142 1.61 4.49 20.85; H143 1.21 6.33 19.31; H144 2.89 6.56 18.84; H145 1.69 6.14 17.61"}, "notes_on_the_results": {"doubts": ["The path's start lies 0.56 eV above the adsorbed complex. No path up to it was converged, so a higher saddle may lie there. Or a much easier way may start from that complex.", "The program warned of the electronic state or energy of the lowest product (unconfirmed state).", "The products apart lie below the path's end, so the surface or the molecule has rearranged, and the desorption energy is no plain binding energy.", "In the saddle the molecule comes within 2.3 Å of its periodic image, so the values are those of a crowded layer.", "The program warned of the electronic state or energy of the path's start (unconfirmed state).", "The program warned of the electronic state or energy of the saddle (unconfirmed state).", "The program warned of the electronic state or energy of the path's end (unconfirmed state).", "The program warned of the electronic state or energy of the adsorbed complex (unconfirmed state).", "The program warned of the electronic state or energy of the surface after the step (unconfirmed state)."]}, "run_times": ["search for the step's paths with the learned potential PET-MAD and D3(BJ) (145 atoms): 8,638 s on 16 vCPUs (AMD EPYC).", "first guesses at the step's saddles with the learned potential PET-MAD and D3(BJ) (145 atoms): 693 s on 16 vCPUs (AMD EPYC).", "searches for saddles and their ends with a learned potential, and not DFT, 3 runs (145 atoms): 24 to 177 s each on one shared H100.", "turning groups about their bonds, with no energies: 5 s on 4 vCPUs (AMD EPYC).", "relaxations with a learned potential, and not DFT, 2 runs (135 to 145 atoms): 38 to 51 s each on one shared H100.", "checks of the proposed structures with the learned potential PET-MAD and D3(BJ), 2 runs (145 atoms): 96 to 2,714 s each on 8 vCPUs (AMD EPYC).", "r²SCAN+rVV10 relaxation in our DFT code, with the learned potential PET-MAD choosing the steps (108 atoms): 244 s on 16 vCPUs (Intel Xeon).", "r²SCAN+rVV10 single point in our DFT code, with a search for lower electronic states (108 atoms): 17,747 s on 16 vCPUs (Intel Xeon).", "r²SCAN+rVV10 relaxation of a molecule in our DFT code, with the learned potential PET-MAD choosing the steps (37 atoms): 147 s on 16 vCPUs (AMD EPYC).", "r²SCAN+rVV10 single point of a molecule in our DFT code, with a search for lower electronic states (37 atoms): 45 s on 16 vCPUs (AMD EPYC).", "r²SCAN+rVV10 search for saddles and their ends in our DFT code, with the learned potential PET-MAD choosing the steps (145 atoms): 26,700 s on 32 vCPUs (AMD EPYC).", "r²SCAN+rVV10 single point in our DFT code, with a search for lower electronic states, 12 runs (135 to 145 atoms): 2,580 to 7,987 s each on 32 vCPUs (AMD EPYC, AMD EPYC 9755, Intel Xeon).", "r²SCAN+rVV10 relaxation in our DFT code, with the learned potential PET-MAD choosing the steps, 9 runs (135 to 145 atoms): 3,133 to 19,510 s each on 32 vCPUs (AMD EPYC, Intel Xeon).", "search for the lowest product with the learned potential PET-MAD and D3(BJ) (145 atoms): 1,156 s on 16 vCPUs (AMD EPYC).", "r²SCAN+rVV10 relaxation of a molecule in our DFT code, with the learned potential PET-MAD choosing the steps, 2 runs (10 atoms): 19 to 28 s each on 8 vCPUs (AMD EPYC).", "r²SCAN+rVV10 single point of a molecule in our DFT code, with a search for lower electronic states, 2 runs (10 atoms): 19 to 20 s each on 8 vCPUs (AMD EPYC).", "rev-vdW-DF2 single point in our DFT code, with a search for lower electronic states, 2 runs (108 to 135 atoms): 535 to 679 s each on 32 vCPUs (AMD EPYC 9755, Intel Xeon).", "RPBE single point in our DFT code, with a search for lower electronic states, 2 runs (108 to 135 atoms): 658 to 696 s each on 32 vCPUs (AMD EPYC, AMD EPYC 9755).", "rev-vdW-DF2 single point of a molecule in our DFT code, with a search for lower electronic states (37 atoms): 27 s on 16 vCPUs (AMD EPYC).", "RPBE single point of a molecule in our DFT code, with a search for lower electronic states (37 atoms): 30 s on 16 vCPUs (Intel Xeon).", "rev-vdW-DF2 single point of a molecule in our DFT code, with a search for lower electronic states (10 atoms): 22 s on 8 vCPUs (Intel Xeon).", "RPBE single point of a molecule in our DFT code, with a search for lower electronic states (10 atoms): 14 s on 8 vCPUs (Intel Xeon).", "rev-vdW-DF2 single points on 4 structures in our DFT code, with a search for lower electronic states (145 atoms): 2,097 s on 32 vCPUs (Intel Xeon).", "RPBE single points on 4 structures in our DFT code, with a search for lower electronic states (145 atoms): 2,306 s on 32 vCPUs (AMD EPYC).", "r²SCAN+rVV10 force constants by finite differences in our DFT code, 4 runs (135 to 145 atoms): 6,142 to 18,063 s each on 32 vCPUs (AMD EPYC, Intel Xeon).", "r²SCAN+rVV10 force constants by finite differences in our DFT code, 2 runs (37 to 108 atoms): 403 to 6,560 s each on 16 vCPUs (AMD EPYC, Intel Xeon).", "r²SCAN+rVV10 force constants by finite differences in our DFT code (10 atoms): 94 s on 8 vCPUs (Intel Xeon)."]}